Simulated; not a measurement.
{"formula": "InRhIrO6", "space_group": "P-31c", "property": "relaxed structure and formation energy", "method": {"name": "r²SCAN", "program": "our DFT code", "known_error": "On oxides and halides in our tests, it missed measured formation enthalpies by 0.07 eV per atom and volumes by 1% on average. Its competing phases and elements may have used any of our builds. Put on one zero, their energies agreed within 0.13 meV per atom in nine of ten, but about one magnetic run in fifty ended in another state."}, "notes": ["A learned potential took the relaxation's first steps, and DFT finished it. No distortion of lower symmetry was looked for, except any that an order of spins or orbitals brings, so the crystal may be unstable against one.", "The values with spin–orbit coupling rest on a further run, with no atom moved and the spins started along c. All the others leave it out. In our tests on six compounds, our DFT code and VASP differed by 0.01 eV per atom on average in the coupling's effect on the formation energy.", "The hull is built from a list of measured and predicted phases of these elements, in the same method. Most of those were relaxed by a learned potential and then loosely by DFT, which in a few left the potential's cell as it was.", "In our tests the cohesive energies of 22 transition metals missed by 0.4 eV per atom on average, and a compound carries its elements' errors in proportion.", "Our list of phases has no other structure of this formula, so none was compared.", "Without a U, r²SCAN can turn an insulating oxide or halide with moments into a metal.", "The magnetic orders were compared without spin–orbit coupling, which is strong on Rh and Ir, and can change which is lowest.", "r²SCAN can give a metal moments that are too large, or that the real one lacks, and can choose the wrong order."], "caution": "Some of these results are doubtful; see the notes after them.", "structure": {"cell": {"a": 5.118, "c": 9.149}, "sites": [["In", "2b", 0, 0, 0], ["Rh", "2c", "1/3", "2/3", 0.25], ["Ir", "2d", "2/3", "1/3", 0.25], ["O", "12i", 0.0057, 0.3571, 0.6332]], "relaxed_in": "r²SCAN", "before_relaxation": {"source": "a calculated one from the Alexandria database", "space_group": "P-31c", "cell": {"a": 5.19, "c": 9.272}, "sites": [["In", "2b", 0, 0, 0], ["Rh", "2c", "1/3", "2/3", 0.25], ["Ir", "2d", "2/3", "1/3", 0.25], ["O", "12i", 0.0056, 0.3592, 0.6329]]}}, "values": {"formation_energy_eV_per_atom": -1.069, "energy_above_hull_meV_per_atom": 100, "cohesive_energy_eV_per_atom": 4.63, "band_gap_eV": 0.0, "states_at_fermi_level_per_eV_per_atom": 0.21, "unenhanced_sommerfeld_coefficient_mJ_per_K2_per_mol_of_atoms": 0.5, "density_g_per_cm3": 8.09, "volume_Å3_per_atom": 11.53, "magnetic_order": "ferromagnetic", "kind_of_order_is_decided_in_this_method": false, "net_moment_μB_per_formula_unit": 3.0, "formation_energy_with_spin_orbit_eV_per_atom": -1.082, "band_gap_with_spin_orbit_eV": 0.0, "states_at_fermi_level_with_spin_orbit_per_eV_per_atom": 0.25, "dimensions_of_bonding": 3, "is_polar": false, "nearest_neighbours_Å": {"Ir–O": 1.95, "Rh–O": 1.99, "In–O": 2.18}, "neighbours": {"In": "6 O at 2.18 Å [InO₆ octahedron]", "Rh": "6 O at 1.99 Å [RhO₆ octahedron, angles 82 to 94°]", "Ir": "6 O at 1.95 Å [IrO₆ octahedron, angles 84 to 93°]", "O": "1 Ir at 1.95 Å, 1 Rh at 1.99 Å and 1 In at 2.18 Å"}, "shortest_distances_of_other_pairs_Å": {"Rh–Ir": 2.96, "In–Rh": 3.74, "In–Ir": 3.74}, "lowest_mixture_of_other_formulas": [{"formula": "RhIrO4", "space_group": "Cmmm", "share_of_atoms": 0.667, "formation_energy_eV_per_atom": -0.981, "structure_is_from": "OQMD"}, {"formula": "In2O3", "space_group": "Ia-3", "share_of_atoms": 0.278, "formation_energy_eV_per_atom": -1.851, "structure_is_from": "the Materials Project"}, {"formula": "O2", "space_group": "C2/m", "share_of_atoms": 0.056, "formation_energy_eV_per_atom": -0.028, "structure_is_from": "the Materials Project"}], "energy_above_that_mixture_meV_per_atom": 100}, "notes_on_the_results": {"notes": ["The states at the Fermi level are averaged over about 0.1 eV. Its bands overlap so little that this average may be what gives it most of them, so they and the Sommerfeld coefficient are only rough.", "Through its 6 O, In shares corners with 6 Rh and 6 Ir. Through its 6 O, Rh shares edges with 3 Ir, and corners with 6 In. Through its 6 O, Ir shares edges with 3 Rh, and corners with 6 In.", "The formation energy is relative to tetragonal In, fcc Rh, fcc Ir and O₂ molecules.", "The magnetic order is undecided, since the lowest states are too close to rank with confidence.", "The Rh and Ir ions lie on a symmetry axis and, by a rough count from the net moment, may have their d level partly filled, and no run started from a Jahn–Teller distortion that alternates from ion to ion. So r²SCAN could have missed a gap that needs such a distortion, or an order of the orbitals or charges.", "It has no gap, as the valence and conduction bands overlap, by at least 0.16 eV.", "With spin–orbit coupling it has no gap, as the valence and conduction bands, of both spins together, overlap by at least 0.09 eV. Without it there is none, as they overlap by at least 0.16 eV. The two overlaps come from different k-points, so a change in them needn't all be the coupling's."]}, "run_times": {"relaxation_and_ground_state": ["The learned potential PET-MAD, first guess at the structure, which DFT may not use (18 atoms): 10 s on 4 vCPUs (Intel Xeon).", "Our DFT code, r²SCAN single point, 7 runs (18 atoms): from 12 s (144 k-points, spin-polarised, light settings) to 59 s (48 k-points, spin-polarised) on 4 vCPUs, summing to 3.9 min.", "Our DFT code, r²SCAN single point, 11 runs (spin-polarised): from 12 s (36 atoms, 72 k-points, light settings) to 1.8 min (36 atoms, 300 k-points) on 16 vCPUs, summing to 4.8 min.", "Our DFT code, r²SCAN relaxation, 2 runs (spin-polarised, 6 steps): 15 s (18 atoms, 245 k-points) and 20 s (36 atoms, 54 k-points) on 16 vCPUs (AMD EPYC).", "Our DFT code, r²SCAN single point (18 atoms, 144 k-points, spin-polarised, light settings): 57 s on 4 vCPUs (Intel Xeon).", "Our DFT code, r²SCAN single point with band energies, 6 runs (18 atoms, 600 k-points, spin-polarised): from 11 s (bands at 19 k-points) to 73 s (bands at 443 k-points) on 16 vCPUs, summing to 2.8 min.", "Our DFT code, r²SCAN single point with density of states (18 atoms, 144 k-points, 1,152-point k-mesh for the density of states, spin-polarised): 25 s on 16 vCPUs (Intel Xeon).", "Our DFT code, r²SCAN+SOC single point with density of states (18 atoms, 144 k-points, 1,152-point k-mesh for the density of states): 49 s on 16 vCPUs (AMD EPYC).", "Our DFT code, r²SCAN+SOC single point with band energies (18 atoms, 144 k-points, bands at 18 k-points): 22 s on 16 vCPUs (Intel Xeon).", "Together these used 2.9 vCPU-hours."]}}